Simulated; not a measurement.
{"what": "Modifying a surface, as before an etch: added H, on bare Al(110)", "coverage": "2 H atoms in the cell, which is 2.2 per nm², or 1/4 for each (1×1) cell of the unreconstructed face", "series": "The coverage changes, through 1, 2, 4, 6, 8, 12, 16 and 24 in the cell.", "method": "Plane-wave PAW DFT in our DFT code, with a smooth cutoff centred on 570 eV, a shifted 3×4 mesh, a dipole correction, and Gaussian smearing of 0.2 eV, extrapolated to zero. Slabs and gases were relaxed in r²SCAN+rVV10. RPBE and rev-vdW-DF2 are single points on the r²SCAN+rVV10 structures and lattice, and of those only rev-vdW-DF2 has dispersion. The cell keeps the untreated lattice, so a modified layer can be strained. Energies have no zero-point, thermal or spin–orbit terms, and none is a barrier. Each slab's energy had a search for lower electronic states, spin-polarised ones included. Each gas is the lowest of a few shapes, in each functional's own lowest spin, which needn't be the measured ground state.", "starting_surface": "Al₆₄, over 90.0 Å². The slab was cut from the bulk crystal, with 8 atomic layers. The lowest 3 are held at the bulk's places.", "search": "Basin hopping with short anneals, on the learned potentials PET-MAD-XS and PET-MAD-S (1.6), which have no spin, tried 6,977 structures, with the added atoms on the surface, in its bonds and beneath it. The lowest structures with other added elements were also tried here, first on a learned potential. The surface's own atoms could move, but none was added or lost. A structure didn't count if a molecule had come off (but for a hydride that hydrogen bonds hold), if two like added atoms had bonded, if one lay among the held atoms, or if it stood over 6 Å above the starting top. DFT calculated 16 of them and relaxed 7, with PET-MAD-S choosing the optimiser's steps. DFT ranked them without spin, apart from the few that had a search for lower states. The lowest in this cell needn't be the real surface's form, nor one that it can reach.", "known_errors": "This kind's check against measurements passed for structures, and missed for energies and levels. In r²SCAN+rVV10, 25 bond lengths of adatoms on metals, Si and Ge were off by a mean 1.3% (0.03 Å), and the commonest site was right in all 30 layers, though for I on Ni(100) the lowest structure was a rebuilt one, and not the measured overlayer. It overbound H, O, Cl and I on metals by a mean 12% of the bond to the free atom (0.41 eV in 14 cases, against a mark of 8%), and by 28% in the four with a halogen. On those 14, rev-vdW-DF2 erred by 12% and RPBE by 5%. They take the lowest calculated coverage, which can be below the measured one. In r²SCAN+rVV10, eight changes of a work function, ionisation energy or electron affinity were off by a mean 38% (0.51 eV, against a mark of 25%), and 11 of 12 measured signs were right. The largest error was 87% (2.6 eV), for O on diamond, where the search found a rebuilt layer that the real surface needn't have. Against nine measured enthalpies of reactions among main-group gases, the bare electronic energies were off by a mean 2% (0.16 eV) in r²SCAN+rVV10, 8% in RPBE, 5% in rev-vdW-DF2 and 2% in HSE06. Against four of tungsten's fluorides, which also lack spin–orbit coupling, r²SCAN+rVV10 overbound by a mean 7% (0.9 eV). Removal energies haven't been checked against measurements, and aren't etch rates. They can jump by several eV between coverages, with how well the hole heals. Of about 1,600 whose remaining atoms another calculation also reached, a fifth were over 10% lower with the rest in its lowest known form. RPBE's removal energies can be far below the others'. In one test each on Si, TiN and HfO₂, relaxing the slabs in RPBE at its own volume raised them by 1, 5 and 19% (up to 0.65 eV), which closed under a fifth of that difference. A second search, twice as hard and from another seed, ended over 0.05 eV a cell above or below the first in 3 of 78 plain overlayers, and in 33 of 76 rebuilt layers. Those 33 differed by a median 3% of the mean reaction energy (0.04 eV), and four by over 10%. On the same structures and one k-point, VASP differed from our DFT code by a mean 0.7% in both 173 reaction energies (0.01 eV) and 100 removal energies (0.03 eV).", "lowest_structure_in_r²SCAN+rVV10": "The added atoms lie on the surface, and break none of its back bonds.", "reaction_energies_eV (negative is downhill)": [{"reaction": "1/2 H₂(g) → H(surface)", "mean_from_the_starting_surface": {"r²SCAN+rVV10": 0.02, "RPBE": 0.15, "rev-vdW-DF2": 0.07}, "methods_on_its_sign": "too near zero to tell", "mean_from_1_to_2_in_the_cell": {"r²SCAN+rVV10": 0.02, "RPBE": 0.15, "rev-vdW-DF2": 0.07}}, {"reaction": "H(g) → H(surface)", "mean_from_the_starting_surface": {"r²SCAN+rVV10": -2.32, "RPBE": -2.14, "rev-vdW-DF2": -2.36}, "methods_on_its_sign": "they agree"}], "taking_off_an_atom": {"about": "The energy to take one atom of the surface into the gas, alone or with ligands from within 5 Å. PET-MAD-S ranked up to 12 unlike atoms that have enough within that reach, mostly with only their own and the nearest others, and DFT relaxed what the easiest of those left behind. That had no further search, so each value is an upper bound on its reaction's energy in this cell. A lone atom was taken from a modified site. Bonds and moves are net changes, since a like atom can drop into the hole. Only these products were tried.", "from_this_surface": [{"leaves_as": "AlH(g)", "its_unpaired_electrons_in_r²SCAN+rVV10": 0, "energy_eV": {"r²SCAN+rVV10": 3.11, "RPBE": 2.36, "rev-vdW-DF2": 2.59}, "methods_on_the_sign": "they agree", "bonds_cut": {"Al–Al": 6}, "its_ligands": "It had 1 of its 1 ligand already.", "atoms_tried": 6, "largest_move_of_the_rest_Å": 0.49}], "from_the_starting_surface": [{"leaves_as": "Al(g)", "its_unpaired_electrons_in_r²SCAN+rVV10": 1, "energy_eV": {"r²SCAN+rVV10": 3.92, "RPBE": 3.27, "rev-vdW-DF2": 3.48}, "methods_on_the_sign": "they agree", "bonds_cut": {"Al–Al": 7}, "atoms_tried": 3, "largest_move_of_the_rest_Å": 0.09}]}, "the_modified_layer": {"about": "All in r²SCAN+rVV10, as means over each group. For the surface's own atoms, two numbers are the values before and after the modification. Bonds are judged by distance. A back bond joins two of the starting surface's atoms, other than H and terminal groups, and counts as broken once it's 25% longer or another atom has gone into it. ICOHP (more negative for a stronger covalent bond, and not a bond energy) and the bond order ICOBI come from our DFT code's own, still provisional projection, and compare only between bonds of the same elements. Bader's charges are left out where their basins are in doubt. Löwdin's depend on the projection, and show only trends.", "added_atoms": [{"atoms": "2 H, bonded to 1 Al", "height_over_those_Å": 1.58, "Bader_charge_e": -0.7, "Löwdin_charge_e": -0.12, "H–Al": {"length_Å": 1.593, "ICOHP_eV": -5.4, "ICOBI": 0.85}}], "lowest_and_highest_added_atom_over_the_starting_top_Å": [1.68, 1.68], "mean_distance_to_the_nearest_like_added_atom_Å": {"H": 2.72}, "the_surface's_atoms": [{"atoms": "2 Al, bonded to 1 H of the added atoms", "rise_Å": 0.1, "Bader_charge_e": [-0.07, 0.82], "change_of_Löwdin_charge_e": 0.1, "back_bonds_an_atom": {"before": 7.0, "kept": 7.0}, "kept_back_bonds": {"to": "Al", "length_Å": [2.789, 2.846], "ICOHP_eV": [-2.21, -1.94], "ICOBI": [0.37, 0.296]}}], "broken_back_bonds_in_the_cell": 0}, "levels_eV": {"work_function_before_and_after": {"r²SCAN+rVV10": [4.18, 4.57], "RPBE": [4.03, 4.41], "rev-vdW-DF2": [4.26, 4.63]}, "its_change": {"r²SCAN+rVV10": 0.39, "RPBE": 0.38, "rev-vdW-DF2": 0.37}}, "other_structures": {"others_that_r²SCAN+rVV10_relaxed_to_within_0.01_to_0.2_eV_a_cell": 4, "some_with_other_sites_or_bonds (which needn't be the next lowest)": [{"r²SCAN+rVV10_energy_above_this_one_eV_a_cell": 0.2, "added_atoms": "2 H bonded to 1 Al. Broken bonds of the surface's own: 6. New ones: 4."}]}, "structure": {"about": "Relaxed in r²SCAN+rVV10, in Cartesian Å, and without its 40 deepest atoms.", "cell": [[11.281, 0.0, 0.0], [0.0, 7.977, 0.0], [0.0, 0.0, 29.0]], "added": ["H 8.51 3.99 13.50", "H 11.23 3.99 13.50"], "others": ["Al 8.35 3.99 11.91", "Al 0.11 3.99 11.91", "Al 0.00 7.98 11.80", "Al 8.46 7.98 11.80", "Al 2.83 7.98 11.80", "Al 5.63 7.98 11.80", "Al 2.89 3.99 11.72", "Al 5.57 3.99 11.72", "Al 9.87 5.94 10.53", "Al 9.87 2.04 10.53", "Al 7.04 5.98 10.49", "Al 1.42 5.98 10.49", "Al 7.04 2.00 10.49", "Al 1.42 2.00 10.49", "Al 4.23 6.00 10.43", "Al 4.23 1.98 10.43", "Al 8.47 7.98 9.05", "Al 11.27 7.98 9.05", "Al 0.01 3.99 9.02", "Al 8.45 3.99 9.02", "Al 2.82 7.98 9.01", "Al 5.65 7.98 9.01", "Al 5.63 3.99 8.98", "Al 2.83 3.99 8.98"]}, "run_times": ["r²SCAN+rVV10 relaxation of the starting surface in our DFT code, with other functionals' single points (64 atoms): 290 s on 16 vCPUs (AMD EPYC).", "r²SCAN+rVV10 relaxations of a gas in our DFT code, with other functionals' single points, 4 runs (1 to 2 atoms): 29 to 1,196 s each on 8 vCPUs (AMD EPYC, AMD EPYC 9755).", "relaxations with the treatment undone, on the learned potential PET-MAD-S (1.6): 22 s on 32 vCPUs (AMD EPYC).", "r²SCAN+rVV10 relaxations of the surfaces that products leave behind, in our DFT code, with other functionals' single points, 2 runs (63 to 64 atoms): 300 to 539 s each on 32 vCPUs (AMD EPYC, Intel Xeon).", "basin hopping on the learned potentials PET-MAD-XS and PET-MAD-S (1.6), 2 runs (66 atoms): 666 to 709 s each on 16 vCPUs (AMD EPYC, Intel Xeon).", "r²SCAN+rVV10 relaxations of a coverage's candidates in our DFT code, with other functionals' single points (66 atoms): 1,425 s on 32 vCPUs (AMD EPYC 9755).", "relaxations with a learned potential, and not DFT (66 atoms): 1 s on one shared H100.", "a look for atoms to remove, on the learned potential PET-MAD-S (1.6): 19 s on 32 vCPUs (AMD EPYC 9755)."]}